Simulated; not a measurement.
{"formula": "V4Ge2N", "space_group": "Pbam", "property": "electric field gradients and quadrupole couplings", "method": {"name": "r²SCAN", "program": "dft", "known_error": "In our tests on 74 crystals, none a known magnet or with a U, 83 quadrupole couplings lay typically 10% from the measured ones, but small ones can be far off, and in four salts with nearly degenerate d orbitals Fe's Mössbauer splittings were mostly 1.6 to 3 times too large."}, "notes": ["The gradients are for atoms at rest. Vzz is the tensor's principal value of largest size. A coupling is the size of eQVzz/h, for the isotope's tabulated quadrupole moment Q (Stone, IAEA, INDC(NDS)-0833, 2021). A site's number counts its element's sites in the structure's order.", "The gradients are those of the magnetic state, whose order, uneven filling of the orbitals or slight distortion can give a site a gradient or an asymmetry that the structure's symmetry forbids. Where it makes a site's atoms differ, the largest is given. An NQR line leaves out the hyperfine field of that order, which would split it.", "The remaining notes are on the crystal's structure and ground state.", "r²SCAN can give a metal moments that are too large, or that the real one lacks, and can choose the wrong order."], "caution": "Some of these results are doubtful; see the notes after them.", "structure": {"cell": {"a": 6.532, "b": 9.092, "c": 2.986}, "sites": [["V", "4g", 0.1768, 0.0769, 0], ["V", "4h", 0.1379, 0.8063, 0.5], ["Ge", "4g", 0.0626, 0.3623, 0], ["N", "2b", 0, 0, 0.5]], "relaxed_in": "r²SCAN", "starting_structure": "a calculated one from the Alexandria database"}, "values": {"sites": {"V1": {"Vzz_1e21_V_per_m2": -2.94, "asymmetry": 0.34, "Vzz_axis": "at 48° to its shortest bond (to N)", "isotope": "51V", "quadrupole_coupling_size_MHz": 3.69, "highest_NQR_line_MHz": 0.782}, "V2": {"Vzz_1e21_V_per_m2": -3.25, "asymmetry": 0.74, "Vzz_axis": "towards a neighbouring N", "isotope": "51V", "quadrupole_coupling_size_MHz": 4.08, "highest_NQR_line_MHz": 0.824}, "Ge": {"Vzz_1e21_V_per_m2": -11.0, "asymmetry": 0.3, "isotope": "73Ge", "quadrupole_coupling_size_MHz": 52.0, "highest_NQR_line_MHz": 8.61}, "N": {"Vzz_1e21_V_per_m2": -0.67, "asymmetry": 0.16, "isotope": "14N", "quadrupole_coupling_size_MHz": 0.332, "highest_NQR_line_MHz": 0.262}}}, "ground_state": {"method": "r²SCAN", "program": "dft", "energy_above_hull_meV_per_atom": 35, "magnetic_order": "antiferromagnetic"}, "notes_on_the_results": {"notes": ["By Löwdin's projections, V1's d orbitals hold 3.94 electrons, and dxy + dx²−y² − (dxz + dyz)/2 − dz² is −0.05, with z along the axis of Vzz; V2's d orbitals hold 4.05 electrons, and dxy + dx²−y² − (dxz + dyz)/2 − dz² is +0.10, with z along the axis of Vzz. These counts move charge from anions to cations, so they compare only between sites with like neighbours, and to about 0.03 electron. A positive imbalance makes Vzz more positive, but uneven p orbitals, which aren't counted, often outweigh it.", "At Ge and N, a coarser mesh of k-points may change the gradient by up to a quarter, or by 0.04 × 10²¹ V/m² where it is small."]}, "run_times": {"this_property": ["r²SCAN single point with electric field gradients, 2 runs (28 atoms, spin-polarised): 82 s (150 k-points) and 2.2 min (288 k-points) on 16 vCPUs (AMD EPYC).", "r²SCAN single point (28 atoms, 240 k-points, spin-polarised): 3.5 min on 16 vCPUs (AMD EPYC).", "Together these used 1.9 vCPU-hours."]}}